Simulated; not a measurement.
{"formula": "Bi2P4O13", "space_group": "C2/c", "property": "point defect", "of": {"defect": "S on O's site", "site": ["O", "8f", 0.0018, 0.1941, 0.4343]}, "method": {"name": "r²SCAN supercell at one k-point, searched from several starting structures in PBEsol, corrected for its size, and set against HSE06's band edges", "program": "VASP 6.6.1, with our DFT code for the band edges and the permittivity, and pydefect 0.10.1 for the correction"}, "notes": ["The band edges are HSE06's, by our DFT code, 6.3 eV apart. Aligned by the mean electrostatic potential, HSE06's valence-band top lies 0.78 eV below r²SCAN's, and its conduction-band bottom 0.23 eV above r²SCAN's, whose gap is 5.32 eV with the supercell's settings. These values leave out spin–orbit coupling, which narrows the ground state's gap by 1.00 eV. Unless it is said below, a deep level stays put while those edges move, so its depth changes by that edge's shift.", "An electron that might trap itself beside it wasn't sought. Only the nearest neighbours are listed, so longer bonds may be left out.", "The remaining notes are on the crystal's structure and ground state.", "With spin–orbit coupling a gap in r²SCAN is usually too narrow, so it needn't be nearer the real one than the gap without."], "caution": "Some of these results are doubtful; see the notes after them.", "structure": {"cell": {"a": 12.035, "b": 6.906, "c": 13.291, "beta": 106.4}, "sites": [["Bi", "8f", 0.1963, -0.0003, 0.0597], ["P", "8f", 0.0105, 0.3569, 0.3632], ["P", "8f", 0.2303, 0.4942, 0.1592], ["O", "4e", 0, 0.267, 0.25], ["O", "8f", 0.0018, 0.1941, 0.4343], ["O", "8f", 0.0966, 0.4994, 0.1569], ["O", "8f", 0.112, 0.4926, 0.3935], ["O", "8f", 0.1999, 0.0061, 0.7272], ["O", "8f", 0.2476, 0.1802, 0.9025], ["O", "8f", 0.249, 0.3276, 0.5988]], "relaxed_in": "r²SCAN", "starting_structure": "a measured one from the Crystallography Open Database"}, "values": {"stable_charges": null, "transition_levels": null, "formation_energy_with_fermi_level_at_valence_band_top_eV": null, "formation_energy_with_fermi_level_in_mid_gap_eV": null}, "ground_state": {"method": "r²SCAN", "program": "our DFT code", "energy_above_hull_meV_per_atom": 0, "magnetic_order": "none"}, "notes_on_the_results": {"notes": ["Charges from +2 to −2 were calculated, in a supercell of 114 atoms whose images lie 12.0 Å apart. There, at one mean-value k-point, away from Γ, VASP relaxed 20 defect structures with PBEsol, and then, with r²SCAN, the best at each charge that the defect held. A relaxation stops, often at its first step in the second functional, once it is predicted to gain under 4 meV more in the first or 8 meV in the second, and that gain is counted. One that runs out of steps may have up to 50 meV left. The size correction (after Kumagai and Oba) uses a static permittivity of 10.0 to 17.5 by axis. Of three sites it is on the one that is lowest at a charge of 0, by 0.08 and 0.25 eV in PBEsol. Its other charges were started only there, and on another site its levels may differ. Of the seven sites that O has, only three were calculated.", "The defect's levels aren't settled, since at a charge of −1 a run didn't finish or didn't settle.", "The study goes on without counting those runs of the defect, so none of the numbers below is settled. That leaves no calculated state at a charge of −1, though one there may be stable. It may lie far lower, so any formation energy below may be far too high, and any charge beyond those that were calculated is a guess. As the Fermi level rises through the gap, the defect's charge goes from +2 to +1, then 0, then −2. (+2/+1) isn't settled: it comes out 1.22 eV above the valence-band top and 5.12 eV below the conduction-band bottom, but would move towards the trapped hole's level by as much as that one is too deep. The crossing (+2/0) doesn't depend on that, and lies 1.37 eV above the valence-band top. (+1/0) lies 1.52 eV above the valence-band top and 4.81 eV below the conduction-band bottom: its hole traps itself on a single S (one with 2 Bi and 1 P neighbours). That comes from the closed shell's own orbital, counted from the band edge, which avoids the self-interaction that spreads such a carrier. This level moves with that edge, so HSE06's shift is no part of its depth. (0/−2) isn't settled: at a charge of −1, a state that holds its hole may be missing. Whatever that state's energy, the charges 0 and −2 cross 5.15 eV above the valence-band top and 1.18 eV below the conduction-band bottom. The charge of 0 may not be stable at all, since the state at a charge of −1 may lie lower.", "At a charge of 0, it has 1 P at 1.97 Å and 2 Bi at 2.81 Å, where O had 1 P at 1.49 Å and 2 Bi at 2.76 to 2.80 Å, and lies 0.4 Å off the site. At a charge of +2, it has 1 O at 1.69 Å, where O had 1 P at 1.49 Å (of which 1 P is now 2.15 Å away), and lies 1.8 Å off the site, and 3 O atoms have moved 0.7 to 0.9 Å off their sites. At a charge of −2, it has 1 P at 2.16 Å and 2 Bi at 2.67 Å, where O had 1 P at 1.49 Å and 2 Bi at 2.76 to 2.80 Å, and lies 0.7 Å off the site, and one O atom has moved 1.7 Å away from the defect's site. At a charge of +1 the defect has the trapped hole. 60% of its orbital is on one S, with 15% on one O nearby. The S's bond to P, of 1.97 Å, lengthens by 0.03 Å, and its 2 bonds to Bi, of 2.81 Å, lengthen by between 0.24 and 0.29 Å. The S moves 0.44 Å relative to those neighbours.", "Formation energy, not settled: 0.65 eV with the Fermi level in mid-gap (−2.09 eV at the valence-band top and −1.72 eV at the conduction-band bottom), under the conditions of growth that favour the defect most, with chemical potentials, counted from the elements at 0 K, of 0.00 eV for S and −2.63 eV for O, in equilibrium with solid BiP₃O₉ from the Materials Project and solid BiPS₄ from the Materials Project. Where the energy is below zero, the defect would form until it had moved the Fermi level.", "At a charge of +1 the defect can capture an electron from the conduction-band bottom, which frees 4.81 eV. Its luminescence isn't settled, since its levels aren't, so these numbers are only for information. The atoms then move, by 4.9 amu^½ Å in mass-weighted distance, and give 1.50 eV to phonons, so the emission peaks at 3.31 eV. Of that relaxation, 0.42 eV is the correction for the cell's size, mostly for the ions' polarisation beyond it. The motion and its forces are only those within the cell. By the forces that set off that motion, the phonons' mean energy is 61 meV, and so the Huang–Rhys factor is 25. That makes the band 0.71 eV wide at half its height in the cold, and 0.78 eV at 300 K. The two states' parabolas cross 1.8 eV up, which is the classical barrier to capture without light. Any error in HSE06's gap passes into these energies.", "At a charge of −1 at least one starting structure didn't settle, or rearranged the whole cell, and is left out.", "These further numbers aren't settled. With a calculated band mass of 2.4 free-electron masses, a hydrogen-like model would bind the hole at a charge of −1 by roughly 0.77 eV, though it doesn't hold for so tight an orbit.", "The remaining notes are on the crystal's structure and ground state.", "Without spin–orbit coupling, a wide gap in r²SCAN of an oxide of Bi is typically within about 10% of the measured edge of absorption."], "on_the_method": {"known_error": "This sort of defect wasn't checked systematically, but donors' levels deeper than 0.1 eV were 0.4 eV from measured ones on average, and anion vacancies' 0.6 eV; formation energies were 0.5 eV off for Schottky and Frenkel pairs, nearly all in halides, and a like calculation of neutral oxygen vacancies was 0.8 eV off."}}, "run_times": {"this_property": ["Our DFT code, r²SCAN single point (38 atoms, 24 k-points): 23 s on 4 vCPUs (AMD EPYC).", "Our DFT code, r²SCAN single point (38 atoms, 72 k-points): 15 s on 16 vCPUs (AMD EPYC).", "Our DFT code, HSE06 single point with band energies (38 atoms, 15 k-points, bands at 5 k-points): 4.8 min on 16 vCPUs (AMD EPYC).", "Our DFT code, r²SCAN single point with band energies (38 atoms, 50 k-points, bands at 4 k-points): 34 s on 4 vCPUs (Intel Xeon 6975P-C).", "Our DFT code, r²SCAN DFPT Γ-point phonons, permittivity and Born charges with their ground state (38 atoms, 24 k-points, further k-points of its own for the field's response): 2.4 min on 16 vCPUs (AMD EPYC).", "pydefect, finite-size charge corrections, 22 runs: 2 to 10 s each on 4 vCPUs, summing to 76 s.", "Its runs, timed or not, include those on the perfect crystal, and any on an element, but not those behind its hull of competing phases."]}}